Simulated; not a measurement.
{"formula": "BaMg4Sn8", "space_group": "I4/mmm", "property": "electric field gradients and quadrupole couplings", "method": {"name": "r²SCAN", "program": "dft", "known_error": "In our tests on 74 crystals, 83 quadrupole couplings of various elements lay typically 10% from the measured ones, and within 25% four times in five, though small ones can be far off."}, "notes": ["The gradients are for atoms at rest. Vzz is the tensor's principal value of largest size. A coupling is the size of eQVzz/h, for the isotope's tabulated quadrupole moment Q (Stone, IAEA, INDC(NDS)-0833, 2021). A site's number counts its element's sites in the structure's order.", "Spin–orbit coupling is left out, which can move the gradients at and beside Sn. In our tests it moved some heavy elements' by next to nothing, and Bi's in Bi₂Se₃ by over half.", "The remaining notes are on the crystal's structure and ground state.", "r²SCAN puts grey tin, the reference for Sn, about 0.1 eV per atom too far below white tin, the metal (against the real difference in Mehl et al., arXiv:2010.07168). So a metal's formation energy can be about 0.1 eV too high for each Sn atom, as our fit to measured intermetallics also finds, with a wide scatter. That changes its energy above the hull only where elemental Sn is a competing phase."], "caution": "Some of these results are doubtful; see the notes after them.", "values": {"sites": {"Ba": {"Vzz_1e21_V_per_m2": 0.5, "asymmetry": 0.0, "isotope": "137Ba", "quadrupole_coupling_size_MHz": 2.84, "highest_NQR_line_MHz": 1.42}, "Mg": {"Vzz_1e21_V_per_m2": -0.27, "asymmetry": 0.77, "Vzz_axis": "at 43° to its shortest bond (to Sn)", "isotope": "25Mg", "quadrupole_coupling_size_MHz": 1.31, "highest_NQR_line_MHz": 0.361}, "Sn1": {"Vzz_1e21_V_per_m2": 10.8, "asymmetry": 0.35}, "Sn2": {"Vzz_1e21_V_per_m2": 11.0, "asymmetry": 0.05}}}, "structure": {"cell": {"a": 10.505, "c": 6.295}, "sites": [["Ba", "2a", 0, 0, 0], ["Mg", "8f", 0.25, 0.25, 0.25], ["Sn", "8i", 0.348, 0, 0], ["Sn", "8j", 0.282, 0.5, 0]], "relaxed_in": "r²SCAN", "starting_structure": "a calculated one from the Alexandria database"}, "ground_state": {"method": "r²SCAN", "program": "dft", "energy_above_hull_meV_per_atom": 170, "magnetic_order": "none"}, "notes_on_the_results": {"notes": ["At Mg, a coarser mesh of k-points changes the gradient by 9%.", "At Ba, Sn1 and Sn2, a coarser mesh of k-points may change the gradient by up to a quarter, or by 0.04 × 10²¹ V/m² where it is small."]}, "run_times": {"this_property": ["r²SCAN single point with electric field gradients (13 atoms, 640 k-points): 11 s on 16 vCPUs (AMD EPYC).", "r²SCAN single point with electric field gradients (13 atoms, 256 k-points): 31 s on 4 vCPUs (AMD EPYC).", "Together these used 5.0 vCPU-minutes."]}}